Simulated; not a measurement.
{"material": "amorphous Nb₆₁Ti₃₉ oxide", "nominal_atomic_percent": {"Nb": 18.46, "O": 69.74, "Ti": 11.8}, "how_its_cells_were_made": "The learned potential PET-MAD-S 1.6 cooled 6 melts of about 98 atoms (starting temperature 2900 to 3900 K) at 65 to 85 K/ps, with its pressure corrected to DFT's, to 45% of their starting temperature, and then to 300 K in a few ps. VASP, in r²SCAN+rVV10 without spin, then relaxed each glass's atoms and volume at 0 K. Springs kept the hot anions from pairing. So fast a quench leaves more disorder than a real glass has, and the composition may really crystallise or unmix.", "cell": "Number 5 of 6. One cell's values scatter about the glass's.", "atoms_in_the_cell": {"Nb": 18, "O": 69, "Ti": 12}, "structure": {"method": "A learned potential's quench, last relaxed in r²SCAN+rVV10 by our DFT code.", "cubic_cell_side_angstrom": 11.146, "positions_angstrom": {"Nb": [[1.95, 2.78, 4.83], [5.9, 6.21, 6.73], [5.79, 8.29, 2.65], [7.67, 5.24, 1.68], [0.29, 9.13, 7.63], [5.23, 9.85, 7.12], [3.26, 4.85, 8.07], [4.2, 10.74, 3.79], [8.68, 7.21, 4.78], [10.48, 2.89, 2.44], [8.01, 7.32, 9.75], [7.71, 2.53, 5.38], [5.02, 4.72, 3.54], [6.55, 4.17, 9.38], [9.35, 10.64, 1.27], [0.7, 9.48, 0.14], [0.99, 1.34, 9.75], [3.08, 8.39, 9.75]], "O": [[1.47, 1.93, 0.46], [10.72, 0.08, 10.34], [5.54, 8.05, 7.33], [0.28, 2.08, 8.11], [8.11, 6.55, 0.29], [1.26, 9.65, 6.11], [0.44, 7.29, 7.29], [8.44, 6.31, 3.07], [4.09, 8.82, 3.14], [8.11, 0.88, 4.49], [8.93, 3.96, 1.51], [5.53, 6.0, 4.87], [10.1, 4.63, 7.61], [3.07, 6.72, 9.21], [9.19, 9.01, 5.01], [8.31, 3.79, 9.33], [4.42, 4.47, 9.51], [2.12, 8.28, 0.37], [5.84, 10.7, 8.77], [6.49, 4.01, 2.62], [4.08, 1.34, 4.67], [0.98, 8.71, 9.37], [3.36, 9.52, 8.16], [6.56, 1.79, 6.65], [5.92, 6.5, 2.3], [8.13, 4.44, 5.34], [1.03, 2.27, 3.31], [9.82, 9.15, 11.05], [10.86, 2.95, 10.2], [3.42, 3.9, 4.26], [1.79, 1.21, 5.87], [8.83, 1.13, 8.82], [3.2, 0.22, 2.3], [9.21, 2.56, 6.59], [0.03, 5.82, 10.28], [6.41, 9.13, 1.11], [3.98, 5.03, 2.0], [3.93, 6.08, 6.87], [0.7, 3.88, 5.52], [4.14, 2.54, 0.84], [2.93, 1.66, 9.51], [6.23, 4.61, 0.08], [6.04, 4.46, 7.41], [8.47, 9.99, 2.67], [2.43, 4.49, 10.97], [7.68, 6.89, 6.31], [9.46, 7.03, 8.76], [6.69, 6.25, 8.94], [6.97, 8.34, 4.11], [7.57, 9.14, 9.55], [10.16, 6.15, 5.21], [9.73, 3.17, 4.06], [0.09, 10.14, 1.76], [1.46, 4.8, 8.27], [4.77, 0.2, 10.91], [7.94, 11.02, 11.1], [9.79, 1.3, 1.7], [6.69, 10.22, 6.04], [5.87, 2.36, 9.29], [0.3, 4.33, 1.71], [4.21, 0.72, 7.3], [5.86, 3.24, 4.83], [1.21, 10.97, 8.23], [2.05, 10.78, 10.78], [5.96, 10.63, 3.43], [9.73, 9.78, 7.95], [3.5, 3.3, 6.89], [4.86, 8.65, 10.32], [3.91, 10.02, 5.61]], "Ti": [[4.68, 1.06, 9.17], [0.66, 4.34, 11.07], [6.09, 10.01, 10.66], [9.04, 10.65, 9.48], [4.83, 2.28, 6.08], [7.79, 10.21, 4.5], [11.07, 5.95, 8.45], [4.14, 4.25, 0.36], [3.09, 1.04, 0.67], [2.38, 10.94, 6.83], [9.96, 4.39, 5.72], [9.74, 2.72, 8.42]]}}, "density": {"method": "The volume that VASP's r²SCAN+rVV10 gave after the learned potential's quench.", "known_error": "It was 4% from the measured density (root mean square) in 45 oxide glasses and dense films.", "g_per_cm3": 4.02}, "thermal_conductivity": {"method": "Calculated by the harmonic theory of Allen and Feldman, in r²SCAN+rVV10 without spin, by our plane-wave PAW DFT code. That relaxed the cell's atoms again at its volume, to 0.003 eV/Å, and found its force constants by perturbation theory, at 500 eV and Γ. They were interpolated to 4×4×4 wavevectors, with the long-ranged forces of the Born charges. A mode's diffusivity sums its couplings to the others by the heat flux, and we gave that sum's delta function a Gaussian's standard deviation of 1.1 meV, which is four spacings of the lower half of the modes. The modes have Bose–Einstein statistics, and the structure is frozen at every temperature. Anharmonicity, the long free paths of sound waves, any electrons' heat and a film's interfaces are left out.", "known_error": "It usually reads low, and it failed its check on films. For about 55 bulk oxide glasses at room temperature, it gave a median 0.8 of the measured value, and 0.65 to 1.1 for eight in ten. About a quarter of those were measured as diffusivities, which we multiplied by our own heat capacities. For 19 oxide and nitride films the median was 0.8 too, but that range was 0.5 to 1.6, and it predicted the changes between one laboratory's films no better than assuming none. In–Zn and In–Ga–Zn oxides read 0.45 to 0.75, and no oxide of Hf or Zr could be checked. Other temperatures are nearly unchecked, and the cold values can be much lower still, as Si₃N₄'s was at 100 K.", "cautions": ["Some of these results are doubtful; see the notes after them."], "at_300_k_w_per_m_k": 0.797, "along_x_y_and_z_at_300_k_w_per_m_k": [0.831, 0.802, 0.757], "by_temperature_w_per_m_k": {"100 K": 0.402, "150 K": 0.553, "200 K": 0.661, "250 K": 0.739, "300 K": 0.797, "400 K": 0.872, "500 K": 0.916, "600 K": 0.943}, "notes_on_the_results": {"cautions": ["In this cell, some interpolated modes away from Γ are imaginary, and are left out."]}}, "dielectric_response": {"method": "Perturbation theory in r²SCAN+rVV10 by our DFT code, on a shifted 2×2×2 mesh, with the ions' part from the harmonic modes at Γ. One soft mode can dominate that part in a cell.", "known_error": "These weren't themselves checked against measurements. In 356 oxide cells both constants were a median 2% above those of a method in VASP, whose static constant erred by about 25% against measured oxides. That one was 1.6 to 1.8 times too high for five of nine films with much La or Zr, and only 0.4 to 0.6 of the four highest measured constants, those of Nb₂O₅, SrTa₂O₆, LaLuO₃ and a bismuth borate.", "electronic_dielectric_constant": 4.66, "static_dielectric_constant": 23.6, "mean_born_charges_e": {"Nb": 6.13, "O": -2.54, "Ti": 5.42}}, "run_times": ["r²SCAN+rVV10 relaxation, perturbation theory with a field and Allen–Feldman sums in our DFT code (99 atoms): 557 s on 16 vCPUs (AMD EPYC)."]}